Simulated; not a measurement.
{"layers_of": "N", "formula": "N", "series": "Only the coverage changes.", "face": "HfSi(210)", "about": "Part of a network of reactions for the thermal atomic layer deposition of HfSi on itself. The slab was cut from the crystal at rev-vdW-DF2's lattice (a = 6.878, b = 3.778, c = 5.234 Å), and is 6.0 Å thick, with its lowest 42% of atoms held and Si outermost. In rev-vdW-DF2 it had the lowest surface energy of 39 endings of 9 low-index faces that aren't polar, each in its smallest cell, at chemical potentials midway between those of the film's equilibria with its two neighbouring solids. In rev-vdW-DF2's tests of this slab with Cl, CO and an adatom, a finer k-mesh than the energies' moved an energy of adsorption by up to 0.004 eV (0.2%), a wider cell (where the site was the same) by 0.009 eV (0.5%), and more held layers by 0.07 eV (4.1%), where the percentages are of those energies' mean size.", "method": "Plane-wave PAW DFT in our DFT code. rev-vdW-DF2 made the structures and vibrations, from starts that learned potentials proposed, and r²SCAN+rVV10, optB88-vdW and RPBE are single points on those structures. optB88-vdW is close kin to rev-vdW-DF2, so their agreement shows little. RPBE has no dispersion, so it binds large fragments too weakly, to the slab and to each other. A star marks what is adsorbed. Energies are electronic, with no zero-point energy unless they say so. PET-MAD ran with D3 dispersion. The slab is Hf24Si24, with its lowest 20 atoms held, in a cell of 1.07 nm² by 20 Å, with a dipole correction. Its k-mesh is 2×2 shifted for structures and 3×3 for energies, which are extrapolated from a Gaussian smearing of 0.2 eV. Each energy had a search for lower electronic states. rev-vdW-DF2's also tested for a magnet, and the other methods have spin only where it found one. Each layer is the lowest that was found with every copy whole and touching the slab, and with no atom of the slab over about 1.8 Å from its site. It has to repeat with the cell, so an order that doesn't fit is missed. Copies may not come within bonding distance, of about 1.25 single bonds, except by metal, Si or B atoms, or as bare P. Nothing here tests a layer against breaking up, or against a compound of the film.", "known_errors": ["Against 9 binding energies of H, O and small molecules on Ru, Rh and Ir, derived from measurements, the mean absolute error was 0.33 eV (29% of the mean size) in rev-vdW-DF2, 0.49 (43%) in r²SCAN+rVV10, 0.33 (29%) in optB88-vdW and 0.29 (25%) in RPBE. In rev-vdW-DF2, all of them were too strong. RPBE's error is mostly that of NH₃ and two alkanes, which it binds too weakly or not at all. In rev-vdW-DF2, 7 differences between them of over 0.2 eV (0.61 on average) were 25% off, and 100% had the right sign. So rev-vdW-DF2 missed our pass mark (0.2 eV and 25%, with differences under 50% off and 85% right in sign). Trends between faces are barely tested. No measured case had a halogen, a precursor or a large ligand, or was on Mo or a compound.", "Against the 7 densest layers seen in vacuum on Ru and Rh, the mean absolute error was 0.10 of a layer (17% of the mean size) in rev-vdW-DF2, 0.14 (23%) in r²SCAN+rVV10, 0.10 (17%) in optB88-vdW and 0.08 (14%) in RPBE. Ours end where one more molecule binds by under 30 kT, partly at assumed temperatures, and Cl's and Br's were 56% and 31% too dense in rev-vdW-DF2, though slow sticking may limit the measured ones. Against 2 measured falls of binding with coverage on Ru, the mean absolute error was 0.18 eV (41% of the mean size) in rev-vdW-DF2, 0.15 (34%) in r²SCAN+rVV10, 0.18 (40%) in optB88-vdW and 0.07 (16%) in RPBE. So rev-vdW-DF2 met our pass mark (20% in the layers, and 0.2 eV and 50% in the falls). No measured case was of a large ligand, or on Mo or a compound.", "For 42 random fragments and faces, a search twice as long from another seed differed by 0.010 eV a copy on average over 216 counts (4% of their mean change with coverage), and 0.24 at worst, where no atom of the slab had moved by over 0.8 Å. Where one had, it was 0.037 eV a copy on average over 69 counts (11% of their mean change with coverage), and 0.23 at worst.", "In 54 random cases with no spin in the narrower cells, VASP's r²SCAN+rVV10 gave the changes in a copy's mean energy with coverage within 0.011 eV of this program's on average (2.4% of their mean size), and 0.05 eV at worst."], "search": "At each count the learned potential PET-MAD began 64 to 128 relaxations, of ordered and random arrangements and of changes to the lowest. Another learned potential also ranked the lowest, with short anneals. DFT relaxed up to 4 of each count, and a lower one may exist.", "reaction": "½ N2(g) → N*", "how_to_read": "A further copy's energy is the mean for those added since the row before. Structures have z from the clean slab's highest atom. Only the last listed copy vibrates, with everything else still, and it needn't be a typical one.", "clean_face_in_rev-vdW-DF2": {"sides_Å": [[11.48, 0.0], [-4.77, 9.32]], "repeats_of_its_smallest_cell": 2, "work_function_eV": 4.4, "highest_atoms_Å": "Si 4.94 3.32 -0.71; Si 2.56 7.98 -0.71; Si -0.15 2.08 -0.71; Si -2.54 6.73 -0.71; Hf 2.24 3.33 -0.88; Hf -0.15 7.99 -0.88; Hf 7.37 4.53 -0.87; Hf 4.98 9.19 -0.87; Hf 4.35 5.90 -0.44; Hf 6.74 1.24 -0.44; Hf -0.80 4.75 -0.43; Hf 1.59 0.09 -0.43; Si 1.60 5.85 -0.01; Si 3.99 1.19 -0.01; Si 6.65 7.20 0.00; Si 9.04 2.55 0.00"}, "layers": [{"copies": 1, "per_nm²": 0.9, "each_further_copy_eV": {"rev-vdW-DF2": -1.34, "r²SCAN+rVV10": -1.43, "optB88-vdW": -1.37, "RPBE": -0.86, "range": "0.57 eV, 46% of their mean size (0.09 eV without RPBE)", "signs": "agree"}, "in_rev-vdW-DF2": {"copies_by_their_bonds": {"N to 2 Hf and 1 Si": 1}, "bonds_to_the_slab_Å": {"N–Hf": "2.06 to 2.10", "N–Si": "1.77"}, "mean_bader_charge_e": -1.8, "work_function_eV": 4.57, "largest_move_of_a_slab_atom_Å": 0.18, "the_last_copy's_wavenumbers_cm-1": "440 494 557", "structure_Å": "N 2.56 1.70 0.60"}}, {"copies": 4, "per_nm²": 3.7, "each_further_copy_eV": {"rev-vdW-DF2": -1.3, "r²SCAN+rVV10": -1.37, "optB88-vdW": -1.33, "RPBE": -0.82, "range": "0.55 eV, 46% of their mean size (0.07 eV without RPBE)", "signs": "agree"}, "mean_of_all_copies_eV": {"rev-vdW-DF2": -1.31, "r²SCAN+rVV10": -1.39, "optB88-vdW": -1.34, "RPBE": -0.83}, "in_rev-vdW-DF2": {"copies_by_their_bonds": {"N to 2 Hf and 1 Si": 4}, "bonds_to_the_slab_Å": {"N–Hf": "2.06 to 2.10", "N–Si": "1.76 to 1.77"}, "to_the_nearest_other_copy_Å": "5.23", "mean_bader_charge_e": -1.79, "work_function_eV": 4.94, "largest_move_of_a_slab_atom_Å": 0.22, "the_last_copy's_wavenumbers_cm-1": "442 497 568", "structure_Å": "N 6.27 5.77 0.62; N 0.22 6.38 0.62; N 2.61 1.72 0.62; N 8.65 1.11 0.62"}}, {"copies": 6, "per_nm²": 5.6, "each_further_copy_eV": {"rev-vdW-DF2": -1.19, "r²SCAN+rVV10": -1.4, "optB88-vdW": -1.22, "RPBE": -0.73, "range": "0.67 eV, 59% of their mean size (0.21 eV without RPBE)", "signs": "agree"}, "mean_of_all_copies_eV": {"rev-vdW-DF2": -1.27, "r²SCAN+rVV10": -1.39, "optB88-vdW": -1.3, "RPBE": -0.79}, "in_rev-vdW-DF2": {"copies_by_their_bonds": {"N to 2 Hf and 1 Si": 6}, "bonds_to_the_slab_Å": {"N–Hf": "2.04 to 2.13", "N–Si": "1.72 to 1.76"}, "to_the_nearest_other_copy_Å": "3.11 to 3.25", "mean_bader_charge_e": -1.82, "work_function_eV": 5.16, "largest_move_of_a_slab_atom_Å": 0.34, "the_last_copy's_wavenumbers_cm-1": "443 529 579", "structure_Å": "N 8.73 1.13 0.62; N 6.28 5.66 0.63; N 6.68 8.74 0.65; N 2.56 1.83 0.61; N 5.30 0.32 0.64; N 0.24 6.40 0.65"}}, {"copies": 8, "per_nm²": 7.5, "each_further_copy_eV": {"rev-vdW-DF2": -1.21, "r²SCAN+rVV10": -1.4, "optB88-vdW": -1.24, "RPBE": -0.74, "range": "0.66 eV, 58% of their mean size (0.19 eV without RPBE)", "signs": "agree"}, "mean_of_all_copies_eV": {"rev-vdW-DF2": -1.25, "r²SCAN+rVV10": -1.39, "optB88-vdW": -1.29, "RPBE": -0.78}, "in_rev-vdW-DF2": {"copies_by_their_bonds": {"N to 2 Hf and 1 Si": 8}, "bonds_to_the_slab_Å": {"N–Hf": "2.05 to 2.11", "N–Si": "1.71 to 1.72"}, "to_the_nearest_other_copy_Å": "3.11 to 3.12", "mean_bader_charge_e": -1.82, "work_function_eV": 5.52, "largest_move_of_a_slab_atom_Å": 0.36, "the_last_copy's_wavenumbers_cm-1": "458 537 656", "structure_Å": "N 9.18 4.12 0.65; N 2.97 5.04 0.65; N 0.23 6.53 0.65; N 5.35 0.38 0.65; N 2.62 1.87 0.65; N 8.78 1.03 0.65; N 6.79 8.78 0.65; N 6.40 5.69 0.65"}}, {"copies": 10, "per_nm²": 9.4, "mean_of_all_copies_eV": {"rev-vdW-DF2": -1.14, "r²SCAN+rVV10": -1.27, "optB88-vdW": -1.19, "RPBE": -0.65}, "in_rev-vdW-DF2": {"copies_by_their_bonds": {"N to 2 Hf and 1 Si": 9, "N to 2 Hf and 2 Si": 1}, "bonds_to_the_slab_Å": {"N–Hf": "2.00 to 2.50", "N–Si": "1.68 to 1.80"}, "to_the_nearest_other_copy_Å": "2.64 to 3.08", "mean_bader_charge_e": -1.86, "work_function_eV": 5.32, "largest_move_of_a_slab_atom_Å": 1.12, "the_last_copy_is_bonded": "N to 2 Hf and 1 Si", "the_last_copy's_wavenumbers_cm-1": "473 543 708", "structure_Å": "N 9.08 4.09 0.65; N 2.86 4.90 0.74; N 0.38 6.53 0.74; N 8.60 1.04 0.70; N 6.70 8.64 0.75; N 3.28 7.49 0.43; N 5.31 0.23 0.59; N 6.30 5.59 0.63; N 0.36 3.25 0.18; N 2.63 1.66 0.65"}}, {"copies": 13, "per_nm²": 12.2, "mean_of_all_copies_eV": {"rev-vdW-DF2": -1.06, "r²SCAN+rVV10": -1.18, "optB88-vdW": -1.12, "RPBE": -0.52}, "in_rev-vdW-DF2": {"copies_by_their_bonds": {"N to 2 Hf and 1 Si": 7, "N to 3 Hf and 1 Si": 2, "N to 4 Hf and 1 Si": 2, "N to 1 Hf and 2 Si": 1, "N to 2 Hf and 2 Si": 1}, "bonds_to_the_slab_Å": {"N–Hf": "2.00 to 2.53", "N–Si": "1.67 to 1.99"}, "to_the_nearest_other_copy_Å": "2.58 to 3.07", "copies_under_a_slab_atom": 4, "mean_bader_charge_e": -1.9, "work_function_eV": 4.85, "largest_move_of_a_slab_atom_Å": 1.27, "the_last_copy_is_bonded": "N to 2 Hf and 2 Si", "the_last_copy's_wavenumbers_cm-1": "425 467 657", "structure_Å": "N 2.67 1.89 0.88; N 5.43 0.38 0.73; N 0.76 1.46 -1.08; N 2.19 5.11 -0.37; N 6.16 5.23 -2.09; N 7.69 3.18 0.94; N 0.32 6.70 0.88; N 6.23 5.70 0.71; N 6.59 8.76 0.91; N -0.83 3.10 0.75; N 8.76 0.84 0.96; N -2.05 5.48 -0.77; N 3.47 7.45 0.32"}}, {"copies": 14, "per_nm²": 13.1, "mean_of_all_copies_eV": {"rev-vdW-DF2": -1.11, "r²SCAN+rVV10": -1.21, "optB88-vdW": -1.18, "RPBE": -0.57}, "in_rev-vdW-DF2": {"copies_by_their_bonds": {"N to 2 Hf and 1 Si": 7, "N to 4 Hf and 1 Si": 2, "N to 3 Hf and 1 Si": 2, "N to 2 Hf and 2 Si": 2, "N to 1 Hf and 2 Si": 1}, "bonds_to_the_slab_Å": {"N–Hf": "2.02 to 2.50", "N–Si": "1.65 to 1.93"}, "to_the_nearest_other_copy_Å": "2.61 to 2.93", "copies_under_a_slab_atom": 6, "mean_bader_charge_e": -1.94, "work_function_eV": 4.35, "largest_move_of_a_slab_atom_Å": 1.69, "the_last_copy_is_bonded": "N to 3 Hf and 1 Si", "the_last_copy's_wavenumbers_cm-1": "297 503 775", "structure_Å": "N 7.78 3.52 0.90; N 6.11 5.82 0.35; N -0.77 3.10 0.66; N 1.89 5.15 -0.41; N 6.09 8.73 0.77; N 0.87 1.33 -0.99; N 4.99 1.02 1.19; N 3.09 7.30 0.47; N 4.16 3.62 0.40; N 8.57 1.05 1.20; N 6.75 -0.02 -0.87; N 2.19 2.13 1.35; N -2.08 8.43 0.40; N -2.11 5.74 -0.76"}}, {"copies": 16, "per_nm²": 15.0, "mean_of_all_copies_eV": {"rev-vdW-DF2": -1.13, "r²SCAN+rVV10": -1.26, "optB88-vdW": -1.2, "RPBE": -0.6}, "in_rev-vdW-DF2": {"copies_by_their_bonds": {"N to 2 Hf and 1 Si": 7, "N to 2 Hf and 2 Si": 4, "N to 4 Hf and 1 Si": 2, "N to 3 Hf and 1 Si": 1, "N to 4 Hf and 2 Si": 1, "N to 1 Hf and 1 Si": 1}, "bonds_to_the_slab_Å": {"N–Hf": "1.99 to 2.67", "N–Si": "1.64 to 1.90"}, "to_the_nearest_other_copy_Å": "2.56 to 2.89", "copies_under_a_slab_atom": 7, "mean_bader_charge_e": -1.94, "work_function_eV": 4.97, "largest_move_of_a_slab_atom_Å": 1.67, "the_last_copy_is_bonded": "N to 2 Hf and 2 Si", "the_last_copy's_wavenumbers_cm-1": "335 558 667", "structure_Å": "N 2.31 1.73 1.52; N 4.87 4.66 -0.96; N -0.18 6.36 0.39; N 5.92 5.69 1.45; N -0.54 3.03 0.63; N 6.80 7.54 -0.42; N 5.18 0.41 0.68; N 3.52 2.03 -0.78; N 8.47 4.05 0.69; N 6.11 8.74 2.03; N 0.39 0.97 -0.79; N -2.85 6.02 -1.35; N -2.06 8.62 0.34; N 8.77 1.13 0.61; N 2.14 4.72 0.90; N 4.14 7.46 0.29"}}, {"copies": 17, "per_nm²": 15.9, "mean_of_all_copies_eV": {"rev-vdW-DF2": -1.18, "r²SCAN+rVV10": -1.31, "optB88-vdW": -1.27, "RPBE": -0.65}, "in_rev-vdW-DF2": {"copies_by_their_bonds": {"N to 2 Hf and 1 Si": 8, "N to 3 Hf and 1 Si": 4, "N to 2 Hf and 2 Si": 3, "N to 4 Hf and 1 Si": 1, "N to 1 Hf and 2 Si": 1}, "bonds_to_the_slab_Å": {"N–Hf": "2.00 to 2.58", "N–Si": "1.64 to 1.87"}, "to_the_nearest_other_copy_Å": "2.57 to 2.98", "copies_under_a_slab_atom": 6, "mean_bader_charge_e": -1.95, "work_function_eV": 4.46, "largest_move_of_a_slab_atom_Å": 1.74, "the_last_copy_is_bonded": "N to 2 Hf and 1 Si", "the_last_copy's_wavenumbers_cm-1": "464 521 823", "structure_Å": "N 2.19 9.00 -0.63; N 0.75 1.24 -0.96; N 0.30 6.58 1.02; N 4.96 4.67 -1.10; N 6.01 8.79 1.09; N -2.16 5.57 -0.85; N 7.00 7.05 -0.82; N 1.96 4.62 0.44; N -0.86 3.12 0.71; N 4.08 7.16 0.15; N 8.50 1.07 1.30; N 6.11 5.68 1.27; N 7.66 3.45 0.81; N -2.07 8.25 0.26; N 2.28 1.77 1.36; N 4.76 2.97 0.86; N 5.08 0.41 1.40"}}, {"copies": 18, "per_nm²": 16.8, "mean_of_all_copies_eV": {"rev-vdW-DF2": -1.11, "r²SCAN+rVV10": -1.25, "optB88-vdW": -1.19, "RPBE": -0.58}, "in_rev-vdW-DF2": {"copies_by_their_bonds": {"N to 2 Hf and 1 Si": 8, "N to 3 Hf and 1 Si": 4, "N to 4 Hf and 1 Si": 2, "N to 2 Hf and 2 Si": 2, "N to 1 Hf and 2 Si": 1, "N to 3 Hf and 2 Si": 1}, "bonds_to_the_slab_Å": {"N–Hf": "2.00 to 2.79", "N–Si": "1.68 to 1.91"}, "to_the_nearest_other_copy_Å": "2.63 to 3.02", "copies_under_a_slab_atom": 6, "work_function_eV": 4.94, "largest_move_of_a_slab_atom_Å": 1.45, "the_last_copy_is_bonded": "N to 2 Hf and 2 Si", "the_last_copy's_wavenumbers_cm-1": "415 588 713", "structure_Å": "N 2.78 2.07 1.59; N 5.29 5.01 -1.12; N 0.48 6.44 0.55; N 6.94 5.61 1.25; N -0.49 3.06 0.76; N 7.11 7.28 -0.81; N 5.41 0.40 1.45; N 3.79 1.04 -0.62; N 1.96 8.94 -0.88; N 8.33 3.02 -0.44; N 6.77 8.66 1.59; N 0.98 1.05 -0.85; N -2.15 5.73 -1.10; N -2.26 7.84 0.68; N 8.85 0.87 1.12; N 2.90 4.64 0.68; N 4.23 7.36 0.39; N 5.47 2.96 0.64"}}], "denser_layers": "With 19 copies PET-MAD's relaxations left no such layer: two copies came within bonding distance (31 starts); one of the slab's atoms left its site (1 start). DFT didn't try that count. So the last row is where the search ended, and a real layer may saturate before or after it.", "unevenness": "In rev-vdW-DF2 these counts lie above patches of a thinner and a denser layer: 10 (0.83 eV a cell), 13 (1.74 eV a cell), 14 (1.18 eV a cell), 16 (0.87 eV a cell). Either the copies gather into islands, or the denser layer rebuilds the face, or the cell or the search missed a lower arrangement.", "lower_structures": ["In rev-vdW-DF2, with 13 in the cell, a start in which one of the slab's atoms left its site ended 1.31 eV a cell lower, so that layer is at best metastable.", "In rev-vdW-DF2, with 14 in the cell, a start in which one of the slab's atoms left its site ended 1.15 eV a cell lower, so that layer is at best metastable."], "whether_the_methods_agree_on_further_copies": {"margin_eV": 0.05, "on_each_member's_sign": {"agree": 4, "disagree": 0}, "on_each_pair's_order": {"agree": 0, "disagree": 0, "too_close_to_tell": 6}}, "doubts": ["Some of these results are doubtful; see the notes after them."], "notes_on_the_results": {"doubts": ["With 10, 13, 14, 16, 17, 18 in the cell, atoms of the slab move by up to 1.7 Å, which the listed structures don't show. So those energies include a lifting of atoms or a rebuilding of the face, which wasn't searched for itself. They can lie several eV a cell above the lowest, so no further copy's energy is listed between such a row and the next."]}, "run_times": ["a search for a fragment's layers with the learned potential PET-MAD (68 atoms): 2,781 s on 16 vCPUs (AMD EPYC).", "anneals by molecular dynamics, and relaxations with a learned potential, and not DFT, 10 runs (49 to 66 atoms): 83 to 114 s each on one shared H100.", "relaxations with a learned potential, and not DFT, 10 runs (49 to 66 atoms): 1 to 3 s each on one shared H100.", "rev-vdW-DF2 relaxation of a slab in our DFT code, 37 runs (48 to 66 atoms): 32 to 318 s each on 16 vCPUs (AMD EPYC, Intel Xeon).", "rev-vdW-DF2 single point on a slab in our DFT code, with a search for lower electronic states, 12 runs (48 to 66 atoms): 19 to 1,220 s each on 16 vCPUs (AMD EPYC, Intel Xeon).", "r²SCAN+rVV10 single point on a slab in our DFT code, with a search for lower electronic states, 11 runs (48 to 66 atoms): 76 to 219 s each on 16 vCPUs (AMD EPYC, Intel Xeon).", "optB88-vdW single point on a slab in our DFT code, with a search for lower electronic states, 11 runs (48 to 66 atoms): 20 to 124 s each on 16 vCPUs (AMD EPYC, Intel Xeon).", "RPBE single point on a slab in our DFT code, with a search for lower electronic states, 11 runs (48 to 66 atoms): 24 to 72 s each on 16 vCPUs (AMD EPYC, Intel Xeon).", "rev-vdW-DF2 force constants of an adsorbate by finite differences in our DFT code, 10 runs (49 to 66 atoms): 46 to 296 s each on 16 vCPUs (AMD EPYC, Intel Xeon)."]}